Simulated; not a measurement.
{"formula": "Rb2Ca2(SO4)3", "space_group": "P2_13", "property": "electric field gradients and quadrupole couplings", "method": {"name": "r²SCAN", "program": "dft", "known_error": "In our tests on 74 crystals, 83 quadrupole couplings of various elements lay typically 10% from the measured ones, and within 25% four times in five, though small ones can be far off."}, "notes": ["The gradients are for atoms at rest. Vzz is the tensor's principal value of largest size. A coupling is the size of eQVzz/h, for the isotope's tabulated quadrupole moment Q (Stone, IAEA, INDC(NDS)-0833, 2021). A site's number counts its element's sites in the structure's order.", "The remaining notes are on the crystal's structure and ground state.", "The gap in r²SCAN is typically 20 to 30% too narrow, by our tests."], "caution": "Some of these results are doubtful; see the notes after them.", "structure": {"cell": {"a": 10.609}, "sites": [["Rb", "4a", 0.0499, 0.0499, 0.0499], ["Rb", "4a", 0.8153, 0.8153, 0.8153], ["Ca", "4a", 0.3309, 0.3309, 0.3309], ["Ca", "4a", 0.5915, 0.5915, 0.5915], ["S", "12b", 0.0105, 0.2237, 0.3754], ["O", "12b", -0.0001, 0.0927, 0.3285], ["O", "12b", 0.0102, 0.0675, 0.7401], ["O", "12b", 0.0371, 0.8113, 0.2219], ["O", "12b", 0.0935, 0.8573, 0.7533]], "relaxed_in": "r²SCAN", "starting_structure": "a measured one from the Crystallography Open Database"}, "values": {"sites": {"Rb1": {"Vzz_1e21_V_per_m2": 3.63, "asymmetry": 0.0, "Vzz_axis": "along ⟨111⟩", "isotope": "87Rb", "quadrupole_coupling_size_MHz": 11.7, "highest_NQR_line_MHz": 5.85}, "Rb2": {"Vzz_1e21_V_per_m2": 1.02, "asymmetry": 0.0, "Vzz_axis": "along ⟨111⟩", "isotope": "87Rb", "quadrupole_coupling_size_MHz": 3.28, "highest_NQR_line_MHz": 1.64}, "Ca1": {"Vzz_1e21_V_per_m2": 0.52, "asymmetry": 0.0, "isotope": "43Ca", "quadrupole_coupling_size_MHz": 0.514, "highest_NQR_line_MHz": 0.11}, "Ca2": {"Vzz_1e21_V_per_m2": 0.32, "asymmetry": 0.0, "isotope": "43Ca", "quadrupole_coupling_size_MHz": 0.32, "highest_NQR_line_MHz": 0.069}, "S": {"Vzz_1e21_V_per_m2": 0.35, "asymmetry": 0.83, "isotope": "33S", "quadrupole_coupling_size_MHz": 0.586, "highest_NQR_line_MHz": 0.325}, "O1": {"Vzz_1e21_V_per_m2": 13.4, "asymmetry": 0.05, "isotope": "17O", "quadrupole_coupling_size_MHz": 8.28, "highest_NQR_line_MHz": 2.48}, "O2": {"Vzz_1e21_V_per_m2": 13.4, "asymmetry": 0.02, "isotope": "17O", "quadrupole_coupling_size_MHz": 8.29, "highest_NQR_line_MHz": 2.49}, "O3": {"Vzz_1e21_V_per_m2": 13.5, "asymmetry": 0.02, "isotope": "17O", "quadrupole_coupling_size_MHz": 8.38, "highest_NQR_line_MHz": 2.51}, "O4": {"Vzz_1e21_V_per_m2": 13.4, "asymmetry": 0.05, "isotope": "17O", "quadrupole_coupling_size_MHz": 8.33, "highest_NQR_line_MHz": 2.5}}}, "ground_state": {"method": "r²SCAN", "program": "dft", "energy_above_hull_meV_per_atom": 2, "magnetic_order": "none"}, "notes_on_the_results": {"notes": ["Where the asymmetry is near 1, Vzz's sign and axis say little."]}, "run_times": {"this_property": ["r²SCAN single point with electric field gradients (76 atoms, 32 k-points): 39 s on 16 vCPUs (Intel Xeon)."]}}